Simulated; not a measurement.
{"formula": "YMnAlS4", "space_group": "Imma", "property": "magnetic ground state among collinear orders", "method": {"name": "r²SCAN", "program": "dft", "known_error": "On insulators without a U in our tests, it told rightly whether a magnet has a net moment or is an antiferromagnet in 124 of 135, missed measured ordered moments by 0.4 μB on average, and gave an order to 9 of 22 that really have none. Its competing phases and elements may have used any of our builds. Put on one zero, their energies agreed within 0.13 meV per atom in nine of ten, but about one magnetic run in fifty ended in another state."}, "notes": ["The moments are spins alone, and a site's is that within a sphere whose radius is about 0.4 of its atom's shortest bond."], "caution": "Some of these results are doubtful; see the notes after them.", "values": {"magnetic_order": "antiferromagnetic", "kind_of_order_is_decided_in_this_method": true, "net_moment_μB_per_formula_unit": 0.0, "site_moments_μB": {"Mn": [4.38, -4.38]}, "list_of_orders": [{"order": "the ground state's order (spins opposed in all of the Mn–Mn pairs at 3.74 Å and none at 6.50 Å)", "energy_meV_per_magnetic_atom": -13.3}, {"order": "spins opposed in none of the Mn–Mn pairs at 3.74 Å and all at 6.50 Å", "energy_meV_per_magnetic_atom": -12.7}, {"order": "spins opposed in half of the Mn–Mn pairs at 3.74 Å and half at 6.50 Å", "energy_meV_per_magnetic_atom": -12.0}, {"order": "spins opposed in none of the Mn–Mn pairs at 3.74 Å and half at 6.50 Å", "energy_meV_per_magnetic_atom": -10.4}, {"order": "parallel spins", "energy_meV_per_magnetic_atom": 0}]}, "structure": {"cell": {"a": 7.486, "b": 7.561, "c": 10.574}, "sites": [["Y", "4a", 0, 0, 0], ["Mn", "4c", 0.25, 0.25, 0.25], ["Al", "4e", 0, 0.25, 0.6299], ["S", "8h", 0, 0.0072, 0.256], ["S", "8i", 0.2425, 0.25, 0.4971]], "relaxed_in": "r²SCAN", "starting_structure": "a calculated one from the Alexandria database"}, "ground_state": {"method": "r²SCAN", "program": "dft", "energy_above_hull_meV_per_atom": 75}, "notes_on_the_results": {"notes": ["By their coarse meshes of k-points, the list's energies can be several meV off.", "Spins are opposed in all of the Mn–Mn pairs at 3.74 Å. The spins form alternating (100) layers, 3.7 Å apart.", "This is the lowest state found from seven collinear starts. The list's distances and energies, per Mn, are from rougher runs with fewer k-points, on the structure relaxed from parallel spins. With the full k-points, and relaxed only where that promised a gain, this state lies 13.3 meV per Mn below parallel spins. Relaxing this order promised next to no gain, so its structure is the one to which the parallel start relaxed. The list leaves out further states, from −10.4 up.", "Without a U, the gap in r²SCAN of a compound with moments on an open d shell can be several times too narrow."]}}